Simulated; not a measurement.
{"title": "On fluorinated α-Al₂O₃(0001), with 15.3 F per nm², HCOOH hands one HCOO to one Al atom, and leaves with one of the surface's halogen atoms", "sort": "barrier of a ligand exchange", "process": "A model of a step in thermal atomic layer etching. Materials and reagents are varied systematically, so this pair needn't be a known or workable etch.", "equation": "F* + HCOOH → HCOO* + HF", "notation": "A star marks what is bound to the surface. Each gas is the one written molecule, though some would condense or form dimers, as those of Al and Ga do strongly.", "surface": "fluorinated α-Al₂O₃(0001), with 15.3 F per nm². The reacting atom is one of the top Al atoms, chosen for its bonds to F. It starts with 3 O and 3 F as neighbours, of which no F is terminal. Only paths that hand the ligand to that atom were searched.", "series": [{"series": "On fluorides and fluorinated surfaces, HCOOH hands one HCOO to a metal atom, and leaves with one of the surface's halogen atoms", "what_changes": "the surface", "here": "fluorinated α-Al₂O₃(0001), with 15.3 F per nm²"}, {"series": "On surfaces of Al₂O₃ that end in a halide, HCOOH hands one HCOO to a metal atom, and leaves with one of the surface's halogen atoms", "what_changes": "the face or the site", "here": "fluorinated α-Al₂O₃(0001), with 15.3 F per nm²"}, {"series": "On fluorinated α-Al₂O₃(0001), with 15.3 F per nm², HL hands one L to one Al atom, and leaves with one of the surface's halogen atoms", "what_changes": "the ligand L", "here": "HCOO"}], "method": {"slab": "The slab was cut from the bulk crystal, with 4 Al–O₃–Al layers, of which the lowest is held. Each outer Al and its three O were replaced by three F. Its back has the same ending, which is held too. For this record DFT relaxed all but the 28 held atoms of the slab's 126 (Al₄₂O₄₂F₄₂), in a periodic cell of 12.58 by 12.58 Å at 120° (1.37 nm²) that is 22.5 Å high.", "dft": "Plane-wave PAW DFT, with a cutoff of 570 eV (around which the plane waves fade out), the Γ point alone, Gaussian smearing of 0.02 eV and a dipole correction. Each gas is one molecule in a box, at the same cutoff. Structures were converged on r²SCAN+rVV10's own forces, to 0.03 eV/Å unless a doubt says otherwise, by our optimiser, in which a learned potential only chooses the next point. Each energy is then a single point with a search for lower electronic states, magnetic ones included. The values in HSE06-D3(BJ), rev-vdW-DF2, RPBE and ωB97M-V are such single points on r²SCAN+rVV10's structures, and not those methods' own minima or saddles. RPBE has no dispersion term, so can put a state that dispersion binds, as it does a large adsorbed molecule, far too high.", "search": "Paths were searched with the potential PET-MAD (PET-MAD-S 1.6, learned from r²SCAN without spin), with D3(BJ) added. From 32 choices of reacting atoms it relaxed 160 poses with the bonds half made, tried to climb from 32 of them to saddles, and drove the bonds from 20 other starts, and found 20 paths, repeats included. The choices were of these sorts: H goes to a bridging F of the same Al atom; H goes to a bridging F that isn't bonded to that Al atom. 2 of the lowest paths were then tried in DFT. The record gives one that runs downhill from the gas if there is one, and otherwise the lowest, preferring those without side reactions. A lower path, or another reaction altogether, may exist. Any barrier between the gas and the path's start wasn't searched for in DFT. Where a path's products lie above its saddle, it was ranked mostly by their energy in the potential.", "zero_point_terms": "They are harmonic, from the vibrations of 15 atoms at and around the reacting bonds, with all the others held.", "warnings": "The optimiser's points go through the program's interface for dynamics, which can warn of a trajectory's energy whenever the search jumps to an unrelated structure. A real change of electronic state at a given structure shows against its single point, and is then listed as a doubt."}, "known_errors": ["This sort missed our check against the temperatures at which chlorosilanes begin to exchange Cl for F on fluoride powders, which tests only an order. Over 14 cases, the path's highest point over the free reagent in r²SCAN+rVV10 put 16 of 22 like pairs (73%) in the measured order, where the mark was 75% and chance gives 50%. No other reagent or sort of surface was tested. Si(CH₃)₄, which doesn't react, lay above SiCl₄ on 5 of the 5 fluorides that have both values, where the mark was 5 of 6. No single step's measured barrier was found.", "A search with twice the effort and another seed led DFT to a highest saddle or a product over 0.1 eV lower in 8 of 28 repeated cases (by up to 1.19 eV), and to another sort of outcome in 3. On bare oxides alone, it found a lower one in 4 of 7. A finer k-mesh changed 14 cases' energies by 0.003 eV on average (0.4% of their mean size), and by at most 0.01.", "Molecules and crystals passed our check of the changes between like cases, against measured or tabulated enthalpies, which include the vibrations that these energies lack. r²SCAN+rVV10's mean errors, with their shares of the enthalpies' mean size, were 0.17 eV (5%) for 19 sublimations of halides, 0.10 eV (9%) for 13 gaseous dimers and adducts, 0.31 eV (33%) for 9 gas reactions that each exchange two to four F for Cl (half of it from InF₃ alone) and 0.33 eV (35%) for 4 reactions that form gaseous acetylacetonates. In the first two groups its values mostly lie above the enthalpies. On r²SCAN+rVV10's structures the four shares were 4, 8, 50 and 52% in HSE06-D3(BJ); 11, 10, 39 and 46% in rev-vdW-DF2; 43, 42, 41 and 53% in RPBE; 4, 5, 35 and 24% in ωB97M-V.", "Energies are electronic ones, extrapolated to no smearing, with no zero-point, thermal or entropy terms and no spin–orbit coupling. They hold for this slab and coverage, and the slab's size wasn't varied for this case.", "No deeper bound state was searched for in this case."], "doubts": ["Its metal atoms are sixfold, under a closed layer of bridging F, so it's probably far less reactive than a rough fluorinated surface."], "reacting_bonds": {"site_and_mechanism": "H goes to a bridging F that isn't bonded to that Al atom", "bonds_to_form": ["O130–Al104", "H127–F110"], "bonds_to_break": ["H127–O128"]}, "outcome": "No saddle was found, and the barrier is unknown. A rough scan of the bonds' lengths rose 0.52 eV above both the path's start and the products apart.", "values": [{"quantity": "barrier", "definition": "No saddle was found, in r²SCAN+rVV10. The other methods didn't test that.", "eV": null}, {"quantity": "adsorption energy", "definition": "The energy of the path's start less that of the reactants apart. It's negative where the gas binds, before it reacts. Only places near the reacting sites were searched.", "eV": {"r²SCAN+rVV10": -0.28, "HSE06-D3(BJ)": -0.26, "rev-vdW-DF2": -0.21, "RPBE": 0.09, "ωB97M-V": -0.27}, "agreement": "The slab's 4 methods with dispersion agree on the sign, and span 0.07 eV, or 25% of r²SCAN+rVV10's value. RPBE, without dispersion, has the opposite sign to r²SCAN+rVV10.", "zero_point_term_to_add_eV": {"r²SCAN+rVV10": 0.03}}, {"quantity": "reaction energy", "definition": "The energy of the products apart less that of the reactants apart. It's negative where the step releases energy. The surface after was relaxed from this path's end, and may not be in its lowest form.", "eV": {"r²SCAN+rVV10": 0.69, "HSE06-D3(BJ)": 0.61, "rev-vdW-DF2": 0.68, "RPBE": 1.02, "ωB97M-V": 0.61}, "agreement": "The slab's 4 methods with dispersion agree on the sign, and span 0.08 eV, or 12% of r²SCAN+rVV10's value. RPBE, without dispersion, has the same sign as r²SCAN+rVV10.", "zero_point_term_to_add_eV": {"r²SCAN+rVV10": -0.08}}, {"quantity": "reaction energy once the surface has settled", "definition": "The same equation's energy, with the surface after in the lowest form that a separate search found for the ligand on that atom. It was relaxed by DFT, at a cutoff of 570 eV throughout, and no path to it was calculated. This record's doubts don't cover that form.", "eV": {"r²SCAN+rVV10": 0.62, "rev-vdW-DF2": 0.61, "RPBE": 0.95, "HSE06-D3(BJ)": 0.54, "ωB97M-V": 0.54}, "agreement": "The slab's 4 methods with dispersion agree on the sign, and span 0.08 eV, or 13% of r²SCAN+rVV10's value. RPBE, without dispersion, has the same sign as r²SCAN+rVV10."}], "notes": ["Once the gas had left, the ligand moved to another atom, from Al104 to Al95 and Al99."], "states": {"about": "All of these are r²SCAN+rVV10's, unless a key names another method. An atom's number is its place in the cell, and a bonded neighbour is any atom within about 1.3 times the sum of the covalent radii, which at a saddle can be a mere contact. Energies count from the surface before the step, with any arriving gas far away. Stiff vibrations are the harmonic ones above 1300 cm⁻¹, of the atoms around the reacting bonds alone. A slab's gap and edges are those of the whole thin slab at its k-points, surface states and underside included, so they aren't the material's own. Where a molecule has no bound empty level, its LUMO is a state of its box. The dipole is the whole cell's, and is positive where its positive end is on top.", "in_order": [{"state": "the surface before the step", "is": "a minimum", "bonded_neighbours_Å": {"Al104": "F113 1.76, F116 1.76, F120 1.76, O79 1.92, O74 1.92, O73 1.92", "F110": "Al99 1.76, Al95 1.84"}, "bader_charges_e": {"Al104": 2.62, "F110": -0.89}, "gap_eV": {"r²SCAN+rVV10": 7.71, "HSE06-D3(BJ)": 8.7}, "band_edges_from_the_vacuum_eV": {"r²SCAN+rVV10": {"highest_filled": -9.32, "lowest_empty": -1.61}, "HSE06-D3(BJ)": {"highest_filled": -10.19, "lowest_empty": -1.5}}, "dipole_e_Å": -0.04}, {"state": "the arriving gas", "is": "a molecule of CH₂O₂", "lengths_Å": {"H127–O128": 0.97}, "stiff_vibrations_per_cm": [1302, 1403, 1809, 3031, 3710], "bonded_neighbours_Å": {"H127": "O128 0.97", "O128": "H127 0.97, C129 1.34", "O130": "C129 1.20"}, "bader_charges_e": {"H127": 0.59, "O128": -1.15, "O130": -1.21}, "homo_lumo_gap_eV": {"r²SCAN+rVV10": 6.06, "HSE06-D3(BJ)": 7.47}}, {"state": "the path's start", "is": "a minimum", "energy_eV": -0.28, "lengths_Å": {"O130–Al104": 3.28, "H127–F110": 2.17, "H127–O128": 0.97}, "stiff_vibrations_per_cm": [1316, 1414, 1795, 3030, 3691], "bonded_neighbours_Å": {"Al104": "F116 1.75, F113 1.75, F120 1.76, O74 1.93, O79 1.93, O73 1.94", "F110": "Al99 1.77, Al95 1.87", "H127": "O128 0.97", "O128": "H127 0.97, C129 1.34", "O130": "C129 1.20"}, "bader_charges_e": {"Al104": 2.62, "F110": -0.89, "H127": 0.61, "O128": -1.16, "O130": -1.21, "sum over the atoms from the gas": 0.01}, "gap_eV": {"r²SCAN+rVV10": 5.63, "HSE06-D3(BJ)": 6.7}, "dipole_e_Å": 0.0}, {"state": "the path's end", "is": "no minimum, but the point to which the atoms were dragged", "energy_eV": 1.21, "lengths_Å": {"O130–Al104": 1.94, "H127–F110": 1.14, "H127–O128": 1.31}}, {"state": "the surface after the step", "is": "a minimum", "lengths_Å": {"O130–Al104": 3.57}, "stiff_vibrations_per_cm": [1429, 1839, 3026], "bonded_neighbours_Å": {"Al104": "F113 1.75, F116 1.75, F120 1.76, O73 1.92, O79 1.92, O74 1.92", "O128": "C129 1.37, Al99 1.81, Al95 1.92", "O130": "C129 1.19"}, "bader_charges_e": {"Al104": 2.62, "O128": -1.44, "O130": -1.17}, "gap_eV": {"r²SCAN+rVV10": 5.85, "HSE06-D3(BJ)": 7.26}, "band_edges_from_the_vacuum_eV": {"r²SCAN+rVV10": {"highest_filled": -7.86, "lowest_empty": -2.0}, "HSE06-D3(BJ)": {"highest_filled": -8.8, "lowest_empty": -1.54}}, "dipole_e_Å": -0.1, "other_bonds_since_the_reactants": "Al95–O128 and Al99–O128 formed"}, {"state": "the leaving gas", "is": "a molecule of HF", "lengths_Å": {"H127–F110": 0.92}, "stiff_vibrations_per_cm": [4093], "bonded_neighbours_Å": {"F110": "H127 0.92", "H127": "F110 0.92"}, "bader_charges_e": {"F110": -0.72, "H127": 0.72}, "homo_lumo_gap_eV": {"r²SCAN+rVV10": 9.74, "HSE06-D3(BJ)": 10.74}}]}, "structures": {"about": "Positions in Å of the reacting groups and the atoms that hold them, with the vacuum along +z. The minima and saddles are r²SCAN+rVV10's. The slab is periodic in its plane, so two bonded atoms may be printed a cell apart.", "the path's start": "O73 1.11 0.96 10.24; O74 0.28 -1.44 10.24; O79 -1.39 0.48 10.25; Al95 2.70 0.51 11.15; Al99 3.60 3.11 11.47; Al104 0.00 0.00 11.50; F110 2.55 1.96 12.32; F113 1.53 -0.32 12.29; F116 -1.04 -1.16 12.30; F120 -0.47 1.50 12.29; H127 1.15 2.22 13.95; O128 1.00 2.36 14.89; C129 0.42 1.26 15.39; O130 0.13 0.27 14.77; H131 0.24 1.40 16.47", "the surface after the step": "O73 1.11 0.96 10.25; O74 0.27 -1.45 10.23; O79 -1.39 0.48 10.24; Al95 2.69 0.51 11.20; Al99 3.61 3.13 11.47; Al104 0.00 -0.01 11.48; F113 1.51 -0.40 12.27; F116 -1.04 -1.16 12.30; F120 -0.48 1.46 12.31; O128 2.56 1.98 12.41; C129 2.23 2.11 13.74; O130 1.64 1.29 14.36; H131 2.56 3.08 14.13"}, "run_times": ["search for a molecule's low forms with the learned potential OrbMol-v2, 2 runs (2 to 5 atoms): 11 to 16 s each on 8 vCPUs (AMD EPYC).", "search for the step's paths with the learned potential PET-MAD and D3(BJ) (131 atoms): 3,755 s on 16 vCPUs (AMD EPYC).", "r²SCAN+rVV10 relaxation, with the learned potential PET-MAD choosing the steps, 9 runs (126 to 131 atoms): 30 to 148 s each on 16 vCPUs (AMD EPYC, Intel Xeon).", "r²SCAN+rVV10 single point, with a search for lower electronic states, 11 runs (126 to 131 atoms): 41 to 164 s each on 16 vCPUs (AMD EPYC, Intel Xeon).", "r²SCAN+rVV10 relaxation of a molecule in the DFT code, with the learned potential PET-MAD choosing the steps, 3 runs (2 to 5 atoms): 15 to 20 s each on 8 vCPUs (AMD EPYC, Intel Xeon).", "r²SCAN+rVV10 single point of a molecule in the DFT code, with a search for lower electronic states, 5 runs (2 to 5 atoms): 14 to 40 s each on 8 vCPUs (AMD EPYC, Intel Xeon).", "r²SCAN+rVV10 search for saddles and their ends in the DFT code, with the learned potential PET-MAD choosing the steps (131 atoms): 6,728 s on 16 vCPUs (Intel Xeon).", "rev-vdW-DF2 single point of a molecule in the DFT code, with a search for lower electronic states, 4 runs (2 to 5 atoms): 14 to 31 s each on 8 vCPUs (AMD EPYC).", "RPBE single point of a molecule in the DFT code, with a search for lower electronic states, 4 runs (2 to 5 atoms): 8 to 21 s each on 8 vCPUs (AMD EPYC).", "HSE06-D3(BJ) single point of a molecule in the DFT code, with a search for lower electronic states, 4 runs (2 to 5 atoms): 13 to 81 s each on 8 vCPUs (AMD EPYC, Intel Xeon).", "ωB97M-V single point of a molecule in the DFT code, with a search for lower electronic states, 4 runs (2 to 5 atoms): 36 to 93 s each on 8 vCPUs (AMD EPYC).", "rev-vdW-DF2 single point, with a search for lower electronic states, 3 runs (126 to 129 atoms): 29 to 55 s each on 16 vCPUs (AMD EPYC).", "RPBE single point, with a search for lower electronic states, 3 runs (126 to 129 atoms): 22 to 49 s each on 16 vCPUs (AMD EPYC).", "HSE06-D3(BJ) single point, with a search for lower electronic states, 2 runs (126 atoms): 12 to 16 s each on one H200.", "ωB97M-V single point, with a search for lower electronic states (126 atoms): 22 s on one H100.", "rev-vdW-DF2 single points on 2 structures in the DFT code, with a search for lower electronic states (131 atoms): 188 s on 16 vCPUs (Intel Xeon).", "RPBE single points on 2 structures in the DFT code, with a search for lower electronic states (131 atoms): 83 s on 16 vCPUs (Intel Xeon).", "HSE06-D3(BJ) single points on 2 structures in the DFT code, with a search for lower electronic states (131 atoms): 392 s on 16 vCPUs (AMD EPYC).", "ωB97M-V single points on 2 structures in the DFT code, with a search for lower electronic states (131 atoms): 2,586 s on 16 vCPUs (Intel Xeon).", "r²SCAN+rVV10 force constants by finite differences in the DFT code, 3 runs (126 to 131 atoms): 887 to 1,472 s each on 16 vCPUs (AMD EPYC, Intel Xeon).", "r²SCAN+rVV10 force constants by finite differences in the DFT code, 2 runs (2 to 5 atoms): 41 to 152 s each on 8 vCPUs (AMD EPYC).", "ωB97M-V single point, with a search for lower electronic states (126 atoms): 25 s on one H200.", "search for low forms with the learned potential PET-MAD and D3(BJ) (129 atoms): 1,407 s on 16 vCPUs (AMD EPYC).", "HSE06-D3(BJ) single point, with a search for lower electronic states (129 atoms): 269 s on 16 vCPUs (Intel Xeon).", "ωB97M-V single point, with a search for lower electronic states (129 atoms): 2,222 s on 16 vCPUs (Intel Xeon).", "r²SCAN+rVV10 relaxation of a molecule in the DFT code, with the learned potential OrbMol-v2 choosing the steps, 2 runs (2 to 5 atoms): 12 to 16 s each on 16 vCPUs (AMD EPYC)."]}